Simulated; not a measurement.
{"formula": "BaBiSe2F", "space_group": "P4/nmm", "property": "Seebeck coefficient against doping and temperature", "of": {"carriers": "electrons"}, "method": {"name": "Boltzmann equation at a constant relaxation time, on r²SCAN's bands with spin–orbit coupling and without rVV10", "program": "The DFT code and BoltzTraP2 26.3.1", "known_error": "In our tests on 18 doped crystals with gaps under 1 eV in r²SCAN, it missed 76 measured coefficients by 24 μV/K in the median, and nine in ten by under 100. Our checks add no k-points between the lines that a note describes, so a value can occasionally be off by several times what they show, above all where many bands cross near an edge, as in a supercell."}, "notes": ["The undoped values hang on the gap, and the coefficient above all on the assumption that electrons and holes have the same relaxation time. At 300 K they hold only for a perfect crystal, since a real one's defects can outnumber so few carriers.", "Each mass is that of one parabolic band with as many electrons and the same conductivity or Seebeck coefficient. Those are of the electrons alone, and count the undoped crystal's own among them.", "While one sign of carrier conducts, the coefficient depends on how the relaxation time changes with energy, and not on its length. The second set of values has scattering in proportion to the density of states, which in doped crystals missed measurements by more, nearly always falling short, and sometimes had the wrong sign.", "Doping only moves the Fermi level in the static crystal's bands, which is crude at 10²¹ per cm³. Phonon drag and polarons are left out, and whether the crystal can be so doped or so heated isn't calculated.", "The remaining notes are on the crystal's structure and ground state.", "The ground state's two gaps alone don't show whether spin–orbit coupling has inverted the bands.", "Without spin–orbit coupling, the gap in r²SCAN+rVV10 of a compound of Pb, Bi or Po can be far wider than the real one, as it is in PbTe and Bi₂Te₃.", "With spin–orbit coupling a gap in r²SCAN+rVV10 is usually too narrow, unless the bands are inverted, so it needn't be nearer the real one than the gap without."], "caution": "Some of these results are doubtful; see the notes after them.", "values": {"net_doping_per_cm3": [1e+18, 1e+19, 1e+20, 1e+21], "seebeck_coefficient_microvolt_per_K": {"300 K": [-456, -259, -81, -23], "600 K": [-322, -311, -136, -49], "900 K": [-236, -244, -173, -74]}, "seebeck_coefficient_with_scattering_by_density_of_states_microvolt_per_K": {"300 K": [-447, -250, -74, 6], "600 K": [-384, -302, -114, 2], "900 K": [-271, -256, -140, -8]}, "seebeck_coefficient_by_axis_microvolt_per_K": {"a": {"300 K": [-456, -259, -81, -23], "600 K": [-323, -311, -136, -48], "900 K": [-236, -244, -173, -74]}, "c": {"300 K": [-392, -199, -45, null], "600 K": [531, 98, -99, null], "900 K": [456, 439, 37, null]}}, "conductivity_over_relaxation_time_1e18_per_ohm_m_s": {"300 K": [0.17, 1.6, 14, 77], "600 K": [0.52, 1.5, 13, 78], "900 K": [2.7, 3.3, 12, 79]}, "conductivity_over_relaxation_time_by_axis_1e18_per_ohm_m_s": {"a": {"300 K": [0.25, 2.5, 21, 120], "600 K": [0.77, 2.3, 20, 120], "900 K": [4.1, 5.0, 19, 120]}, "c": {"300 K": [0.00011, 0.00097, 0.0044, null], "600 K": [0.0013, 0.00094, 0.0039, null], "900 K": [0.009, 0.0074, 0.0047, null]}}, "undoped_seebeck_coefficient_microvolt_per_K": {"300 K": -431, "600 K": -298, "900 K": -234}, "undoped_seebeck_coefficient_with_scattering_by_density_of_states_microvolt_per_K": {"300 K": -653, "600 K": -390, "900 K": -273}, "undoped_seebeck_coefficient_by_axis_microvolt_per_K": {"a": {"300 K": -432, "600 K": -300, "900 K": -235}, "c": {"300 K": 646, "600 K": 557, "900 K": 457}}, "undoped_conductivity_over_relaxation_time_1e18_per_ohm_m_s": {"300 K": 0.0038, "600 K": 0.45, "900 K": 2.7}, "undoped_conductivity_over_relaxation_time_by_axis_1e18_per_ohm_m_s": {"a": {"300 K": 0.0058, "600 K": 0.67, "900 K": 4.0}, "c": {"300 K": 1.1e-05, "600 K": 0.0015, "900 K": 0.0092}}, "undoped_carriers_of_each_sign_per_cm3": {"300 K": 1.8e+16, "600 K": 2.7e+18, "900 K": 1.9e+19}, "fermi_level_above_the_conduction_band_bottom_eV": {"300 K": [-0.09, -0.02, 0.08, 0.47], "600 K": [-0.15, -0.09, 0.06, 0.46], "900 K": [-0.12, -0.1, 0.04, 0.44]}, "conductivity_mass_in_electron_masses": {"300 K": [0.17, 0.17, 0.2, 0.36], "600 K": [0.19, 0.2, 0.21, 0.36], "900 K": [0.22, 0.22, 0.23, 0.36]}, "seebeck_mass_in_electron_masses": {"300 K": [0.75, 0.73, 0.61, 0.76], "600 K": [0.63, 0.63, 0.57, 0.82], "900 K": [0.58, 0.58, 0.56, 0.85]}, "highest_power_factor_over_relaxation_time_1e10_W_per_m_K2_s": {"300 K": 13, "600 K": 25, "900 K": 43}, "doping_at_that_power_factor_per_cm3": {"300 K": 3e+19, "600 K": 7e+19, "900 K": 1e+21}, "seebeck_coefficient_at_that_power_factor_microvolt_per_K": {"300 K": -172, "600 K": -168, "900 K": -74}, "with_a_coefficient_of_at_least_100_microvolt_per_K": {"highest_power_factor_over_relaxation_time_1e10_W_per_m_K2_s": {"900 K": 38}, "doping_at_that_power_factor_per_cm3": {"900 K": 1e+20}, "seebeck_coefficient_at_that_power_factor_microvolt_per_K": {"900 K": -157}}, "gap_of_these_bands_eV": 0.41}, "structure": {"origin_choice": 2, "cell": {"a": 4.263, "c": 14.737}, "sites": [["Ba", "2c", 0.25, 0.25, 0.1048], ["Bi", "2c", 0.25, 0.25, 0.6254], ["Se", "2c", 0.25, 0.25, 0.3952], ["Se", "2c", 0.25, 0.25, 0.8023], ["F", "2a", 0.75, 0.25, 0]], "relaxed_in": "r²SCAN+rVV10", "starting_structure": "a calculated one, made by putting other elements into a structure from the Materials Project or the Crystallography Open Database and relaxing it with the learned potential PET-OMat"}, "ground_state": {"method": "r²SCAN+rVV10", "program": "dft", "energy_above_hull_meV_per_atom": 26, "magnetic_order": "none"}, "notes_on_the_results": {"notes": ["The undoped crystal's own electrons and holes change the coefficient by 10 μV/K or more up to 10¹⁹ per cm³ at 600 K and up to 10¹⁹ at 900 K, and the second set's often at heavier doping and lower temperature too. Those values hang on the gap, and on giving electrons and holes the same relaxation time. r²SCAN usually makes a gap too narrow. HSE06 gives these bands a gap of 0.54 eV.", "The bands have a gap of 0.41 eV, against a gap of 0.88 eV without spin–orbit coupling.", "The sums count the calculated bands' states within 1.2 eV of the band edges, with BoltzTraP2's limit on the Fermi function's argument (fd._FD_XMAX) set to 60. For the second set, our script finds the mean squared velocity at each energy in bins of 0.005 meV, on up to eight randomly shifted k-meshes.", "BoltzTraP2 interpolated the bands from 657 k-points that symmetry leaves distinct, and misses further points near the edges by about 4 meV. The crystal's lattice planes lie up to 14.7 Å apart, so each k-point near a band edge was put on a line of 16 across the zone, at right angles to those planes. As a check, the sums were repeated with lines of half as many, and with a Fourier series that is smoother from one line to the next, each time with other random shifts. That changes the given tables of Seebeck coefficients and conductivities by 4% or less, with a coefficient's size taken as at least 86 μV/K and at most 500. Any that it changes by over 5%, or doesn't give, is null, as is an axis's coefficient wherever its conductivity is. So is any mass or power factor that rests on one, or itself changes by over 10%, or whose best doping isn't settled.", "The values without an axis are for grains of all orientations side by side. It can conduct under 5% as well along c as it does at best, so the coefficient there is of little use, and a few carriers of the other sign can set it.", "The highest power factor is sought among the dopings of 10¹⁷ to 10²¹ per cm³ that give the coefficient the carriers' own sign, and leave the Fermi level within 0.5 eV of the gap. At 900 K it is still rising at one of those limits. At 900 K its coefficient is under 100 μV/K in size, so the carriers' own conduction of heat would leave a poor thermoelectric."]}, "run_times": {"this_property": ["r²SCAN single point, 2 runs (10 atoms): 9 s (32 k-points) and 13 s (144 k-points) on 4 vCPUs (AMD EPYC).", "r²SCAN single point with band energies (10 atoms, 100 k-points, bands at 78 k-points): 11 s on 16 vCPUs (AMD EPYC).", "r²SCAN single point with band energies, 5 runs (10 atoms, 100 k-points): from 10 s (bands at 10 k-points) to 14 s (bands at 17 k-points) on 4 vCPUs (AMD EPYC), summing to 62 s.", "r²SCAN+SOC single point with band energies, 4 runs (10 atoms, 64 k-points): from 14 s (bands at 26 k-points) to 42 s (bands at 148 k-points) on 16 vCPUs (AMD EPYC), summing to 1.9 min.", "r²SCAN+SOC single point with band energies, 2 runs (10 atoms, 64 k-points): 38 s (bands at 172 k-points) and 58 s (bands at 171 k-points) on 16 vCPUs (Intel Xeon).", "BoltzTraP2, band interpolation and Boltzmann transport, 3 runs (10 atoms, 10 bands): from 15 s (426 irreducible k-points) to 18 s (657 irreducible k-points) on 4 vCPUs (AMD EPYC), summing to 49 s.", "Together these used 68 vCPU-minutes."]}}